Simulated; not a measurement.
{"formula": "GaN0.923P0.077", "space_group": "F-43m", "property": "random alloy", "of": {"alloy": "GaN1-xPx", "x": 0.077}, "method": {"name": "r²SCAN on a special quasirandom cell of 130 atoms, at 0 K and without the entropy of mixing; the gap is HSE06's without spin–orbit coupling, self-consistent on one k-point, plus what a dense mesh adds in the end members, and with degenerate band edges averaged", "program": "The DFT code, and icet 4.0 for the arrangement", "known_error": "In our tests on 14 alloys of tetrahedral semiconductors, the gap (with spin–orbit coupling, where that was calculated) was on average 0.2 eV narrower than the measured one (mostly at low temperature)."}, "notes": ["Among measured and predicted phases the hull is of GaN (P6_3mc) and GaP (F-43m), and lies 6 meV per atom below the end members in this structure, from which the mixing energy is taken.", "In our tests two codes' mixing energies differed by up to 1.3 meV per atom, which here would be 0.04 eV in the interaction parameter.", "The distances are means over each shared site's 4 nearest atoms.", "Our list of phases has no other structure of this formula, so none was compared."], "caution": "Some of these results are doubtful; see the notes after them.", "structure": {"cell": {"a": 4.57}, "sites": [["Ga", "4a", 0, 0, 0], [{"N": 0.923, "P": 0.077}, "4c", 0.25, 0.25, 0.25]], "relaxed_in": "r²SCAN", "starting_structure": "one between the relaxed GaN and GaP, both begun in the structure of GaN, which is a calculated one from the Open Quantum Materials Database"}, "values": {"band_gap_eV": 2.07, "band_gap_with_spin_orbit_eV": 2.07, "gap_type": null, "bowing_at_this_x_eV": null, "end_members_gaps_in_this_structure_eV": {"GaN": 3.0, "GaP": 2.26}, "mixing_energy_meV_per_atom": 68.6, "interaction_parameter_eV_per_shared_site": 1.933, "formation_energy_eV_per_atom": -0.569, "density_g_per_cm3": 5.92, "volume_Å3_per_atom": 11.93, "volume_above_vegards_law_percent": -0.1, "mean_nearest_neighbour_distances_Å": {"Ga–N": 1.96, "Ga–P": 2.22}}, "ground_state": {"method": "r²SCAN", "program": "dft", "energy_above_hull_meV_per_atom": 75}, "notes_on_the_results": {"notes": ["The valence top has only 44% of its weight at Γ. So the gap is neither direct nor indirect, and may be that of an impurity level within GaN's gap.", "The bowing has no value, since a band edge is unlike the end members'. Taken as they stand, the gaps would give 12.99 eV.", "That figure is of the gap at Γ, which is 3.00 eV in GaN and 2.79 in GaP.", "The structure is the supercell's average, in GaN's symmetry, and the atoms lie up to 0.40 Å from its sites. A learned potential took the relaxation's first steps, and DFT finished it.", "The formation energy is relative to α-Ga, N₂ molecules and black P (measured enthalpies usually start from red P or else from white P, which lies higher)."]}, "run_times": {"this_property": ["r²SCAN single point, 6 runs (2 atoms): from 3 s (7×7×7 k-mesh, spin-polarised) to 9 s (520 k-points) on 4 vCPUs, summing to 30 s.", "r²SCAN relaxation, 2 runs (2 atoms): 4 s (7×7×7 k-mesh, 2 steps) and 4 s (6×6×6 k-mesh, 4 steps) on 4 vCPUs.", "r²SCAN relaxation (130 atoms, 2×2×2 k-mesh, 4 steps): 96 s on 16 vCPUs (AMD EPYC).", "r²SCAN single point with band energies, 7 runs (2 atoms): from 3 s (7×7×7 k-mesh, bands at 96 k-points) to 6 s (65 k-points, bands at 4 k-points) on 4 vCPUs (AMD EPYC), summing to 31 s.", "r²SCAN single point with band energies (130 atoms, 1 k-point, bands at 1 k-point): 18 s on 16 vCPUs (AMD EPYC).", "The learned potential PET-MAD, first guess at the structure, which DFT may not use (2 atoms): 15 s on 4 vCPUs (AMD EPYC).", "The learned potential PET-MAD, relaxations of the shaken end members, with the choice of their supercell (130 atoms): 49 s on 4 vCPUs (Intel Xeon).", "HSE06 single point with band energies, 4 runs (2 atoms, bands at 4 k-points): from 6 s (6×6×6 k-mesh) to 8 s (7×7×7 k-mesh) on 16 vCPUs (AMD EPYC), summing to 27 s.", "icet and the learned potential PET-MAD, search for a special quasirandom structure, and its relaxation to start DFT from (130 atoms): 36 s on 4 vCPUs (Intel Xeon).", "r²SCAN+SOC single point with band energies, 2 runs (2 atoms, 65 k-points, bands at 4 k-points): 6 to 7 s each on 4 vCPUs (AMD EPYC).", "HSE06 single point with unfolded bands (130 atoms, 1 k-point, bands at 1 k-point): 20 min on 16 vCPUs (AMD EPYC).", "Together these used 6.3 vCPU-hours.", "Its runs, timed or not, include those on its pure end members."]}}